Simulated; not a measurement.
{"formula": "Y2RhIrSi4", "space_group": "Amm2", "property": "orbital make-up of the electronic states", "method": {"name": "r²SCAN, with Löwdin's projections of the states", "program": "our DFT code", "known_error": "In our tests on 61 crystals, our DFT code and VASP agreed within 0.05 eV on a centre and 1 point on a share nine times in ten, but another choice of orbitals often changes a share by 10 to 60% of itself, and typically moves a centre by 0.1 eV, or by 0.3 for an early metal's d and 0.7 for a metal's p."}, "notes": ["Our DFT code projects the states on free atoms' orbitals, made orthogonal by Löwdin's method, and our own script averages over energy, so counts and shares are approximate.", "A shell's centre is the mean energy of the middle 80% of its filled states, over all its element's atoms, and its marks are the means around their 10% and 90% points. Its count includes its share of the bonds, so a formally empty shell has one too.", "Energies are from the Fermi level, and states are counted down to −12 eV, or −17 for Y 4d and Si 3p. A shell may have gaps between its marks, so its centre is a mean and needn't be a level. Weight in a distant band can pull a mark far out, and the centre too.", "Densities of states are of both spins, and are converged to about 5%, except beside narrow peaks and in dips. Those at the Fermi level are averaged over about 0.1 eV, so beside a steep edge they take in its tail.", "The rest of the states lies in shells that aren't named, such as most elements' outer s, or in no orbital, as between the atoms. Most metals' empty p shells aren't projected on, so their neighbours' counts and shares take in part of that weight.", "The d shell of Y is wide enough to take in part of the neighbours' states, so its weight in the filled states and at the Fermi level can be too high.", "These states are calculated without spin–orbit coupling, which would split Ir 5d."], "values": {"filled_shells": {"Y 4d": {"electrons_per_atom": 2.1, "centre_eV": -2.66, "lower_mark_eV": -8.0, "upper_mark_eV": -0.3}, "Rh 4d": {"electrons_per_atom": 8.4, "centre_eV": -3.32, "lower_mark_eV": -5.6, "upper_mark_eV": -1.4}, "Ir 5d": {"electrons_per_atom": 8.2, "centre_eV": -3.55, "lower_mark_eV": -6.1, "upper_mark_eV": -1.3}, "Si 3p": {"electrons_per_atom": 2.8, "centre_eV": -3.75, "lower_mark_eV": -7.4, "upper_mark_eV": -0.8}}, "states_at_the_fermi_level_per_eV_per_atom": 0.4, "mean_states_per_eV_per_atom_in_ranges_from_the_fermi_level": {"−1.5 to 0 eV": 0.52, "−0.3 to 0 eV": 0.49, "0 to 0.3 eV": 0.36, "0 to 1.5 eV": 0.31}, "shares_at_the_fermi_level_percent": {"Y 4d": 34, "Si 3p": 32, "Ir 5d": 10, "Rh 4d": 10, "the rest": 14}, "states_at_the_fermi_level_per_eV_per_atom_of_its_element": {"Y 4d": 0.56, "Rh 4d": 0.31, "Ir 5d": 0.32, "Si 3p": 0.26}}, "structure": {"cell": {"a": 4.145, "b": 4.119, "c": 16.663}, "sites": [["Y", "2a", 0, 0, 0], ["Y", "2b", 0.5, 0, 0.2102], ["Rh", "2a", 0, 0, 0.7816], ["Ir", "2b", 0.5, 0, 0.428], ["Si", "2a", 0, 0, 0.3553], ["Si", "2a", 0, 0, 0.6422], ["Si", "2b", 0.5, 0, 0.5674], ["Si", "2b", 0.5, 0, 0.8536]], "relaxed_in": "r²SCAN", "starting_structure": "a calculated one from the Open Quantum Materials Database"}, "ground_state": {"method": "r²SCAN", "program": "our DFT code", "energy_above_hull_meV_per_atom": 31, "magnetic_order": "none"}, "notes_on_the_results": {"notes": ["Within 1.5 eV of the Fermi level the density of states, per eV and atom and averaged over about 0.1 eV, is highest (0.61) at −0.65 eV. Within 1.5 eV of the Fermi level it is lowest (0.23) at the upper end of that range."]}, "run_times": {"this_property": ["Our DFT code, r²SCAN single point with density of states (8 atoms, 9×9×9 k-mesh, 4,624-point k-mesh for the density of states): 46 s on 16 vCPUs (AMD EPYC)."]}}